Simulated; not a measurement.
{"formula": "Sr2YWO6", "space_group": "C2/m", "property": "altermagnetism and spin splitting", "method": {"name": "r²SCAN+U (U = 3 eV on W)", "program": "dft", "known_error": "Its classing of a given order agreed with a second analysis for all 137 antiferromagnets in our tests, so it is as sure as the calculated order and structure."}, "notes": ["In the calculated order, spins are opposed in half of the W–W pairs at 5.79 Å and in half at 5.83 Å. The real crystal's pattern can be another.", "The values leave out spin–orbit coupling.", "The remaining notes are on the crystal's structure and ground state.", "The gap in r²SCAN+U may be too narrow, but a U on Mo or W can also open a gap in a crystal that is really a metal.", "The magnetic orders were compared without spin–orbit coupling, which is strong on W, and can change which is lowest.", "r²SCAN+U can choose the wrong magnetic order, or give one to a crystal that really has none.", "A U can give moments to a compound with one d electron that really has none, as it does the metal SrVO₃, and VO₂, whose ions really pair."], "caution": "The crystal's structure or ground state is in some doubt; see the notes after the results.", "values": {"is_altermagnet": false, "largest_spin_moment_within_a_sphere_μB": 0.42}, "structure": {"cell": {"a": 9.971, "b": 5.873, "c": 5.891, "beta": 125.62}, "sites": [["Sr", "4i", 0.2477, 0, 0.7315], ["Y", "2a", 0, 0, 0], ["W", "2d", 0, 0.5, 0.5], ["O", "4i", 0.2721, 0, 0.1854], ["O", "8j", 0.0491, 0.2604, 0.3126]], "relaxed_in": "r²SCAN+U (U = 3 eV on W)", "starting_structure": "a calculated one from the Alexandria database"}, "ground_state": {"method": "r²SCAN+U", "program": "dft", "energy_above_hull_meV_per_atom": 17, "magnetic_order": "antiferromagnetic"}, "notes_on_the_results": {"notes": ["It isn't an altermagnet, since a translation takes one spin's atoms to the other's, which makes the two spins' bands the same at every k-point. None of the orders that were searched is one.", "The remaining notes are on the crystal's structure and ground state.", "The lowest calculated mixture of competing phases rests on the fitted energy of W, with which that metal's compounds are usually off by 0.1 eV for each of its atoms, and seldom by over 0.3. Alloys and other metal-rich compounds of W are left out in r²SCAN+U, and one of them might lower the mixture."]}}